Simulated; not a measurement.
{"formula": "VFe2Zn", "space_group": "Fm-3m", "property": "orbital make-up of the electronic states", "method": {"name": "r²SCAN, with Löwdin's projections of the states", "program": "our DFT code", "known_error": "In our tests on 61 crystals, our DFT code and VASP agreed within 0.05 eV on a centre and 1 point on a share nine times in ten, but another choice of orbitals often changes a share by 10 to 60% of itself, and typically moves a centre by 0.1 eV, or by 0.3 for an early metal's d and 0.7 for a metal's p."}, "notes": ["Our DFT code projects the states on free atoms' orbitals, made orthogonal by Löwdin's method, and our own script averages over energy, so counts and shares are approximate.", "A shell's centre is the mean energy of the middle 80% of its filled states, over all its element's atoms, and its marks are the means around their 10% and 90% points. Its count includes its share of the bonds, so a formally empty shell has one too.", "In our tests against measurement (in arXiv:1505.05245 and arXiv:2007.11150), r²SCAN put the d states of Zn and Cd 1.6 to 3.2 eV too high.", "Energies are from the Fermi level, and states are counted down to −12 eV, or −17 for V 3d and Zn 3d. A shell may have gaps between its marks, so its centre is a mean and needn't be a level. Weight in a distant band can pull a mark far out, and the centre too.", "Densities of states are of both spins, and are converged to about 5%, except beside narrow peaks and in dips. Those at the Fermi level are averaged over about 0.1 eV, so beside a steep edge they take in its tail.", "The rest of the states lies in shells that aren't named, such as most elements' outer s, or in no orbital, as between the atoms. Most metals' empty p shells aren't projected on, so their neighbours' counts and shares take in part of that weight.", "The remaining notes are on the crystal's structure and ground state.", "r²SCAN puts the magnetic metals Cr, Fe and Co too low in energy beside many of their compounds, so one that has been made can seem unstable, most of all where that element is among its competing phases.", "r²SCAN can give a metal moments that are too large, or that the real one lacks, and can choose the wrong order."], "values": {"filled_shells": {"V 3d": {"electrons_per_atom": 4.0, "centre_eV": -2.31, "lower_mark_eV": -4.5, "upper_mark_eV": -0.7}, "Fe 3d": {"electrons_per_atom": 6.7, "centre_eV": -3.02, "lower_mark_eV": -4.6, "upper_mark_eV": -0.8}, "Zn 3d": {"electrons_per_atom": 9.9, "centre_eV": -7.48, "lower_mark_eV": -7.6, "upper_mark_eV": -7.1}}, "states_at_the_fermi_level_per_eV_per_atom": 1.25, "mean_states_per_eV_per_atom_in_ranges_from_the_fermi_level": {"−1.5 to 0 eV": 0.69, "−0.3 to 0 eV": 0.89, "0 to 0.3 eV": 1.07, "0 to 1.5 eV": 0.98}, "shares_at_the_fermi_level_percent": {"Fe 3d": 73, "V 3d": 16, "Zn 3d": 1, "the rest": 10}, "states_at_the_fermi_level_per_eV_per_atom_of_its_element": {"V 3d": 0.78, "Fe 3d": 1.83, "Zn 3d": 0.036}}, "structure": {"cell": {"a": 5.875}, "sites": [["V", "4a", 0, 0, 0], ["Fe", "8c", 0.25, 0.25, 0.25], ["Zn", "4b", 0.5, 0.5, 0.5]], "relaxed_in": "r²SCAN", "starting_structure": "a calculated one from the Alexandria database"}, "ground_state": {"method": "r²SCAN", "program": "our DFT code", "energy_above_hull_meV_per_atom": 146, "magnetic_order": "ferrimagnetic"}, "notes_on_the_results": {"notes": ["Within 1.5 eV of the Fermi level the density of states, per eV and atom and averaged over about 0.1 eV, is highest (2.47) at the upper end of that range. Within 1.5 eV of the Fermi level it is lowest (0.46) at −0.35 eV."]}, "run_times": {"this_property": ["Our DFT code, r²SCAN single point with density of states (4 atoms, 11×11×11 k-mesh, 19×19×19 k-mesh for the density of states, spin-polarised): 44 s on 4 vCPUs (Intel Xeon)."]}}